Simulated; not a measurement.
{"title": "On MgF₂(110), one Mg atom takes 2 Br in exchange for the surface's halide", "sort": "ligand exchange", "process": "A model of a step in thermal atomic layer etching. Materials and reagents are varied systematically, so this pair needn't be a known or workable etch.", "surface": "MgF₂(110). The reacting atom is one of the top Mg atoms, chosen for its low coordination. It starts with 5 F as neighbours, of which no F is terminal.", "notation": "Each energy is that of its equation's right side less the left, so it's negative where energy is released. What isn't in square brackets is a gas.", "series": [{"series": "On fluorides and fluorinated surfaces, a metal atom takes 2 Br in exchange for the surface's halide", "what_changes": "the surface", "here": "MgF₂(110)"}, {"series": "On the (110) face of a rutile difluoride, a metal atom takes 2 Br in exchange for the surface's halide", "what_changes": "the compound", "here": "MgF₂"}, {"series": "On MgF₂(110), one Mg atom takes 2 of an anionic ligand in exchange for the surface's halide", "what_changes": "the ligand", "here": "Br"}, {"series": "On MgF₂(110), one Mg atom takes one Br after another", "what_changes": "their number", "here": 2}, {"series": "On fluorides and fluorinated surfaces, a metal atom takes as many Br as its valence", "what_changes": "the surface", "here": "MgF₂(110)"}], "method": {"slab": "The slab was cut from the crystal, at r²SCAN+rVV10's lattice, as a stoichiometric and nonpolar one whose ending the learned potential PET-MAD chose. Both its sides were relaxed in r²SCAN+rVV10 before its lowest atoms were held. For this record DFT relaxed all but the 40 held atoms of the slab's 144 (Mg₄₈F₉₆), in a periodic cell of 13.02 by 13.78 Å at 62° (1.58 nm²) that is 30 Å high.", "dft": "Plane-wave PAW DFT in our DFT code, with a cutoff of 570 eV (around which the plane waves fade out), the Γ point alone, Gaussian smearing of 0.02 eV and a dipole correction. Each gas is one molecule in a box, at the same cutoff. Structures were converged on r²SCAN+rVV10's own forces, to 0.03 eV/Å unless a doubt says otherwise, by our optimiser, in which a learned potential only chooses the next point. Each energy is then a single point with a search for lower electronic states, magnetic ones included. The values in HSE06-D3(BJ), rev-vdW-DF2, RPBE and ωB97M-V are such single points on r²SCAN+rVV10's structures, and not those methods' own minima or saddles. RPBE has no dispersion term, so can put a state that dispersion binds, as it does a large adsorbed molecule, far too high.", "search": "Each changed surface was searched with the potential PET-MAD-S 1.6, learned from r²SCAN without spin, with D3(BJ) added, in 144 to 528 relaxations from random starts, short hot dynamics, ligands placed anew and hops of anions. Only forms in which every ligand is whole and bonded to the reacting atom, and no other metal atom has moved by over 1.6 Å, were counted. Those counts include a deeper search, from new starts and with more moves of anions, for the surface with 2 Br on its Mg atom and 2 F fewer and the surface without its Mg atom and 2 F. The vacancy was also searched without the limit on moves. Molecules' shapes and spins were searched with the learned potential OrbMol-v2. DFT relaxed the lowest one or few of each, and its own lowest is given. A lower form may exist.", "crystal": "The bulk crystal is MgF₂ in the space group P4_2/mnm, relaxed in r²SCAN+rVV10, with a 5×5×7 mesh of k-points."}, "known_errors": ["This sort missed our check against the temperatures at which chlorosilanes and TiCl₄ begin to etch fluoride powders, which tests only an order. Over 17 cases, the energy of an atom's whole removal from one flat face in r²SCAN+rVV10 put 28 of 38 like pairs (74%) in the measured order, where the mark was 75% and chance gives 50%. Those cases rest on seven slabs, and no other ligand or sort of surface was tested.", "A search with twice the effort and another seed led DFT to a form of one of the changed surfaces over 0.1 eV lower in 11 of 46 repeated cases (by up to 1.33 eV). Those repeats were made without any deeper search. On halides, slabs with 1.5 to 2.1 times the atoms changed 12 cases' energies by 0.076 eV on average (2.1% of their mean size), and by at most 0.22. VASP, on the same structures and where it found the same total moments, changed 26 cases' energies by 0.035 eV on average (1.3% of their mean size), and by at most 0.18. A finer k-mesh changed 24 cases' energies by 0.007 eV on average (0.2% of their mean size), and by at most 0.08.", "With two or more ligands on the atom, one search alone can miss a far lower form. ", "Molecules and crystals passed our check of the changes between like cases, against measured or tabulated enthalpies, which include the vibrations that these energies lack. r²SCAN+rVV10's mean errors, with their shares of the enthalpies' mean size, were 0.17 eV (5%) for 19 sublimations of halides, 0.10 eV (9%) for 13 gaseous dimers and adducts, 0.31 eV (33%) for 9 gas reactions that each exchange two to four F for Cl (half of it from InF₃ alone) and 0.33 eV (35%) for 4 reactions that form gaseous acetylacetonates. In the first two groups its values mostly lie above the enthalpies. On r²SCAN+rVV10's structures the four shares were 4, 8, 50 and 52% in HSE06-D3(BJ); 11, 10, 39 and 46% in rev-vdW-DF2; 43, 42, 41 and 53% in RPBE; 4, 5, 35 and 24% in ωB97M-V.", "Energies are electronic ones, extrapolated to no smearing, with no zero-point, thermal or entropy terms and no spin–orbit coupling. They hold for this slab and coverage, and the slab's size wasn't varied for this case.", "These are differences between minima. No barrier was calculated, nor any decomposition of the ligands, and each gas is the one written molecule, though some would condense or form larger ones."], "values": [{"quantity": "energy to take up the last ligand from its acid", "definition": "[the surface with 1 Br on its Mg atom and 1 F fewer] + HBr → [the surface with 2 Br on its Mg atom and 2 F fewer] + HF", "eV": {"r²SCAN+rVV10": 0.32, "HSE06-D3(BJ)": 0.14, "rev-vdW-DF2": 0.42, "RPBE": 0.63, "ωB97M-V": 0.26}, "agreement": "The 4 methods with dispersion agree on the sign, and span 0.28 eV, or 87% of r²SCAN+rVV10's value. RPBE, without dispersion, has the same sign as r²SCAN+rVV10."}, {"quantity": "energy for the atom to leave with its ligands", "definition": "[the surface with 2 Br on its Mg atom and 2 F fewer] → [the surface without its Mg atom and 2 F] + MgBr₂", "eV": {"r²SCAN+rVV10": 4.32, "HSE06-D3(BJ)": 4.29, "rev-vdW-DF2": 3.53, "RPBE": 1.95, "ωB97M-V": 4.17}, "agreement": "The 4 methods with dispersion agree on the sign, and span 0.79 eV, or 18% of r²SCAN+rVV10's value. RPBE, without dispersion, has the same sign as r²SCAN+rVV10."}, {"quantity": "energy for the atom to leave as its plain halide", "definition": "[the starting surface] → [the surface without its Mg atom and 2 F] + MgF₂", "eV": {"r²SCAN+rVV10": 6.21, "HSE06-D3(BJ)": 5.95, "rev-vdW-DF2": 5.42, "RPBE": 4.37, "ωB97M-V": 5.95}, "agreement": "The 4 methods with dispersion agree on the sign, and span 0.79 eV, or 13% of r²SCAN+rVV10's value. RPBE, without dispersion, has the same sign as r²SCAN+rVV10."}, {"quantity": "energy of the whole removal from this site", "definition": "[the starting surface] + 2 HBr → [the surface without its Mg atom and 2 F] + MgBr₂ + 2 HF", "eV": {"r²SCAN+rVV10": 5.6, "HSE06-D3(BJ)": 5.2, "rev-vdW-DF2": 4.99, "RPBE": 3.85, "ωB97M-V": 5.35}, "agreement": "The 4 methods with dispersion agree on the sign, and span 0.61 eV, or 11% of r²SCAN+rVV10's value. RPBE, without dispersion, has the same sign as r²SCAN+rVV10."}, {"quantity": "energy of the vacancy's healing", "definition": "[the surface without its Mg atom and 2 F] → [the surface without its Mg atom and 2 F, with its other metal atoms free to change sites]", "eV": {"HSE06-D3(BJ)": -0.99, "rev-vdW-DF2": -1.0, "RPBE": -0.99, "ωB97M-V": -1.03}}, {"quantity": "energy of the whole removal from the bulk crystal", "definition": "[one Mg atom's share of the bulk crystal] + 2 HBr → MgBr₂ + 2 HF", "eV": {"r²SCAN+rVV10": 3.77, "HSE06-D3(BJ)": 3.49, "rev-vdW-DF2": 3.39, "RPBE": 2.52, "ωB97M-V": 3.58}, "agreement": "The 4 methods with dispersion agree on the sign, and span 0.38 eV, or 10% of r²SCAN+rVV10's value. RPBE, without dispersion, has the same sign as r²SCAN+rVV10."}, {"quantity": "energy to take up the last ligand from another reagent", "definition": "[the surface with 1 Br on its Mg atom and 1 F fewer] + SiBr₄ → [the surface with 2 Br on its Mg atom and 2 F fewer] + SiFBr₃", "eV": {"r²SCAN+rVV10": -0.23, "HSE06-D3(BJ)": -0.26, "rev-vdW-DF2": -0.06, "RPBE": 0.17, "ωB97M-V": -0.27}, "agreement": "The 4 methods with dispersion agree on the sign, and span 0.21 eV, or 91% of r²SCAN+rVV10's value. RPBE, without dispersion, has the opposite sign to r²SCAN+rVV10."}, {"quantity": "energy of the whole removal from this site by that reagent", "definition": "[the starting surface] + 2 SiBr₄ → [the surface without its Mg atom and 2 F] + MgBr₂ + 2 SiFBr₃", "eV": {"r²SCAN+rVV10": 4.51, "HSE06-D3(BJ)": 4.4, "rev-vdW-DF2": 4.03, "RPBE": 2.94, "ωB97M-V": 4.28}, "agreement": "The 4 methods with dispersion agree on the sign, and span 0.48 eV, or 11% of r²SCAN+rVV10's value. RPBE, without dispersion, has the same sign as r²SCAN+rVV10."}], "notes": ["In the search for the surface with 1 Br on its Mg atom and 1 F fewer, the learned potential met a form 0.61 eV below its own lowest, in which a ligand was no longer bonded to the reacting atom, and which DFT didn't calculate. That form was passed over, so the state may be metastable.", "In the search for the surface with 2 Br on its Mg atom and 2 F fewer, the learned potential met a form 0.58 eV below its own lowest, in which a ligand was no longer bonded to the reacting atom, and which DFT didn't calculate. That form was passed over, so the state may be metastable.", "The energies of leaving and removal are to the vacancy at the atom's own site. Adding the energy of healing gives them once its neighbours have moved."], "states": {"about": "All of these are r²SCAN+rVV10's, unless a key names another method. An atom's number is its place in the cell, and a bonded neighbour is any atom within about 1.3 times the sum of the covalent radii. A slab's gap and edges are those of the whole thin slab at its k-points, surface states and underside included, so they aren't the material's own. Where a molecule has no bound empty level, its LUMO is a state of its box. The dipole is the whole cell's, and is positive where its positive end is on top. Numbers differ from state to state. Positions are those of the reacting atom, its ligands and their bonded neighbours, or of the atoms around a vacancy, with the vacuum along +z.", "each": [{"state": "the starting surface", "formula": "Mg₄₈F₉₆", "bonded_neighbours_Å": {"Mg47": "F111 1.91, F96 1.96, F128 1.96, F121 1.96, F118 1.96"}, "bonds_that_tie_it_to_the_surface_Å": {"Mg47": [1.91, 1.96, 1.96, 1.96, 1.96]}, "bader_charges_e": {"Mg47": 1.8}, "gap_eV": {"r²SCAN+rVV10": 6.8, "HSE06-D3(BJ)": 8.13}, "band_edges_from_the_vacuum_eV": {"r²SCAN+rVV10": {"highest_filled": -9.19, "lowest_empty": -2.39}, "HSE06-D3(BJ)": {"highest_filled": -10.33, "lowest_empty": -2.2}}, "dipole_e_Å": 0.01, "positions_Å": "Mg47 3.25 3.04 13.72; F96 2.03 4.55 13.90; F111 3.25 3.04 11.81; F118 4.48 1.52 13.90; F121 4.49 4.55 13.90; F128 2.03 1.52 13.91"}, {"state": "the surface with 1 Br on its Mg atom and 1 F fewer", "formula": "Mg₄₈BrF₉₅", "other_starts_relaxed_by_dft_lie_higher_by_eV": [0.02, 0.11, 0.11], "bonded_neighbours_Å": {"Mg47": "F121 1.91, F111 1.94, F118 1.97, F96 2.01, Br144 2.53"}, "bonds_that_tie_it_to_the_surface_Å": {"Mg47": [1.91, 1.94, 1.97, 2.01]}, "ligands'_bonds_to_metal_atoms_Å": ["Br: Br144–Mg20 2.78, Br144–Mg46 2.53, Br144–Mg47 2.53"], "rise_from_its_starting_place_Å": 0.04, "bader_charges_e": {"Mg47": 1.78, "Br144": -0.81}, "gap_eV": {"r²SCAN+rVV10": 5.95, "HSE06-D3(BJ)": 6.81}, "dipole_e_Å": -0.04}, {"state": "the surface with 2 Br on its Mg atom and 2 F fewer", "formula": "Mg₄₈Br₂F₉₄", "bonded_neighbours_Å": {"Mg47": "F121 1.94, F118 2.00, F111 2.00, F96 2.05, Br143 2.55, Br144 2.95"}, "bonds_that_tie_it_to_the_surface_Å": {"Mg47": [1.94, 2.0, 2.0, 2.05]}, "ligands'_bonds_to_metal_atoms_Å": ["Br: Br143–Mg20 2.73, Br143–Mg46 2.50, Br143–Mg47 2.55", "Br: Br144–Mg34 2.60, Br144–Mg36 2.59, Br144–Mg47 2.95"], "rise_from_its_starting_place_Å": 0.12, "bader_charges_e": {"Mg47": 1.77, "Br143": -0.81, "Br144": -0.82, "sum over the ligands": -1.63}, "gap_eV": {"r²SCAN+rVV10": 5.25, "HSE06-D3(BJ)": 6.01}, "band_edges_from_the_vacuum_eV": {"r²SCAN+rVV10": {"highest_filled": -7.82, "lowest_empty": -2.56}, "HSE06-D3(BJ)": {"highest_filled": -8.37, "lowest_empty": -2.36}}, "dipole_e_Å": -0.16, "positions_Å": "Mg20 -0.10 1.52 13.99; Mg34 6.56 1.42 13.82; Mg36 6.58 4.68 13.86; Mg46 3.45 -0.09 13.73; Mg47 3.63 3.11 13.84; F96 2.17 4.54 14.01; F111 3.22 3.04 11.89; F118 4.62 1.43 13.40; F121 4.62 4.75 13.55; Br143 2.30 1.49 15.30; Br144 5.88 3.04 15.75"}, {"state": "HBr", "formula": "HBr", "bonded_neighbours_Å": {"H1": "Br2 1.42"}, "bader_charges_e": {"H1": 0.13, "Br2": -0.13}}, {"state": "HF", "formula": "HF", "bonded_neighbours_Å": {"H1": "F2 0.92"}, "bader_charges_e": {"H1": 0.72, "F2": -0.72}}, {"state": "the surface without its Mg atom and 2 F", "formula": "Mg₄₇F₉₄", "other_starts_relaxed_by_dft_lie_higher_by_eV": [0.09, 0.3], "bonded_neighbours_Å": {"F109": "Mg31 1.88, Mg29 1.89", "F94": "Mg47 1.87, Mg22 1.88", "F116": "Mg46 1.85, Mg34 1.88", "F125": "Mg20 1.86, Mg46 1.88", "Mg47": "F94 1.87, F131 1.89, F112 1.94, F97 2.03, F121 2.07", "Mg36": "F130 1.87, F131 1.88, F117 1.92, F119 2.04, F118 2.06", "Mg22": "F94 1.88, F127 1.89, F96 1.94, F126 1.98, F95 2.09", "Mg20": "F125 1.86, F133 1.90, F124 1.94, F126 1.99, F93 2.02"}, "gap_eV": {"r²SCAN+rVV10": 6.23, "HSE06-D3(BJ)": 7.53}, "dipole_e_Å": 0.28, "positions_Å": "Mg20 -0.02 1.34 13.72; Mg22 0.05 4.73 13.71; Mg36 6.48 4.38 13.76; Mg47 3.29 5.99 13.79; F94 1.91 4.73 13.98; F109 3.29 3.06 11.81; F116 4.62 1.34 13.96; F125 1.82 1.34 13.99"}, {"state": "MgBr₂", "formula": "MgBr₂", "bonded_neighbours_Å": {"Mg1": "Br3 2.31, Br2 2.31"}, "bader_charges_e": {"Mg1": 1.67, "Br2": -0.83, "Br3": -0.83}, "homo_lumo_gap_eV": {"r²SCAN+rVV10": 5.36, "HSE06-D3(BJ)": 5.79}, "positions_Å": "Mg1 8.01 8.00 8.50; Br2 8.53 7.86 6.25; Br3 7.49 8.15 10.75"}, {"state": "MgF₂", "formula": "MgF₂", "bonded_neighbours_Å": {"Mg1": "F3 1.74, F2 1.74"}, "bader_charges_e": {"Mg1": 1.78, "F3": -0.89}}, {"state": "the surface without its Mg atom and 2 F, with its other metal atoms free to change sites", "formula": "Mg₄₇F₉₄", "bonded_neighbours_Å": {"Mg22": "F95 1.91, F110 1.92, F120 1.97, F117 1.98, F127 1.99", "F110": "Mg22 1.92, Mg29 1.98, Mg31 1.99", "F117": "Mg46 1.95, Mg22 1.98, Mg34 2.05", "F95": "Mg22 1.91, Mg47 1.91", "F127": "Mg46 1.99, Mg22 1.99, Mg20 2.01", "F120": "Mg22 1.97, Mg47 1.97, Mg36 1.98", "Mg20": "F94 1.87, F133 1.90, F126 1.96, F93 2.01, F127 2.01", "Mg24": "F97 1.87, F128 1.90, F100 1.96, F99 2.01, F98 2.01"}, "gap_eV": {"r²SCAN+rVV10": 6.66, "HSE06-D3(BJ)": 7.96}, "dipole_e_Å": 0.46}, {"state": "SiBr₄", "formula": "SiBr₄", "bonded_neighbours_Å": {"Si1": "Br4 2.19, Br3 2.19, Br5 2.19, Br2 2.19"}, "bader_charges_e": {"Si1": 2.72, "Br5": -0.68}}, {"state": "SiFBr₃", "formula": "SiBr₃F", "bonded_neighbours_Å": {"Si1": "F2 1.58, Br3 2.18, Br4 2.18, Br5 2.18"}, "bader_charges_e": {"Si1": 2.94, "F2": -0.86, "Br5": -0.69}}]}, "run_times": ["r²SCAN+rVV10 relaxation in our DFT code, with the learned potential PET-MAD choosing the steps, 10 runs (141 to 144 atoms): 34 to 110 s each on 16 vCPUs (AMD EPYC, Intel Xeon).", "r²SCAN+rVV10 single point in our DFT code, with a search for lower electronic states, 10 runs (141 to 144 atoms): 56 to 182 s each on 16 vCPUs (AMD EPYC, AMD EPYC 9755, Intel Xeon).", "search for low forms with the learned potential PET-MAD and D3(BJ), 7 runs (141 to 144 atoms): 1,550 to 3,923 s each on 16 vCPUs (AMD EPYC, Intel Xeon).", "search for low forms with the learned potential PET-MAD and D3(BJ) (144 atoms): 3,133 s on 32 vCPUs (AMD EPYC).", "rev-vdW-DF2 single point in our DFT code, with a search for lower electronic states, 5 runs (141 to 144 atoms): 37 to 99 s each on 16 vCPUs (AMD EPYC, AMD EPYC 9R45, Intel Xeon 6975P-C).", "RPBE single point in our DFT code, with a search for lower electronic states, 5 runs (141 to 144 atoms): 31 to 103 s each on 16 vCPUs (AMD EPYC, Intel Xeon).", "HSE06-D3(BJ) single point in our DFT code, with a search for lower electronic states (144 atoms): 17 s on one H100.", "ωB97M-V single point in our DFT code, with a search for lower electronic states, 3 runs (141 to 144 atoms): 32 to 34 s each on one H200.", "HSE06-D3(BJ) single point in our DFT code, with a search for lower electronic states, 2 runs (144 atoms): 575 to 653 s each on 16 vCPUs (Intel Xeon, Intel Xeon 6975P-C).", "ωB97M-V single point in our DFT code, with a search for lower electronic states, 2 runs (144 atoms): 1,499 to 2,126 s each on 16 vCPUs (Intel Xeon).", "search for a molecule's low forms with the learned potential OrbMol-v2, 6 runs (2 to 5 atoms): 9 to 19 s each on 8 vCPUs (AMD EPYC, Intel Xeon).", "r²SCAN+rVV10 relaxation of a molecule in our DFT code, with the learned potential OrbMol-v2 choosing the steps, 6 runs (2 to 5 atoms): 12 to 32 s each on 16 vCPUs (AMD EPYC, Intel Xeon).", "r²SCAN+rVV10 single point of a molecule in our DFT code, with a search for lower electronic states, 6 runs (2 to 5 atoms): 31 to 37 s each on 8 vCPUs (AMD EPYC).", "rev-vdW-DF2 single point of a molecule in our DFT code, with a search for lower electronic states, 6 runs (2 to 5 atoms): 17 to 52 s each on 8 vCPUs (AMD EPYC, Intel Xeon).", "RPBE single point of a molecule in our DFT code, with a search for lower electronic states, 6 runs (2 to 5 atoms): 9 to 13 s each on 8 vCPUs (AMD EPYC).", "HSE06-D3(BJ) single point of a molecule in our DFT code, with a search for lower electronic states, 4 runs (2 to 3 atoms): 19 to 26 s each on 8 vCPUs (AMD EPYC).", "ωB97M-V single point of a molecule in our DFT code, with a search for lower electronic states, 4 runs (2 to 3 atoms): 59 to 66 s each on 8 vCPUs (AMD EPYC).", "HSE06-D3(BJ) single point in our DFT code, with a search for lower electronic states, 2 runs (141 atoms): 14 to 17 s each on one H200.", "HSE06-D3(BJ) single point of a molecule in our DFT code, with a search for lower electronic states, 2 runs (5 atoms): 11 s each on one H200.", "ωB97M-V single point of a molecule in our DFT code, with a search for lower electronic states (5 atoms): 17 s on one H100.", "ωB97M-V single point of a molecule in our DFT code, with a search for lower electronic states (5 atoms): 17 s on one H200.", "r²SCAN+rVV10 single point of the bulk crystal in our DFT code, with a search for lower electronic states (6 atoms): 4 s on 16 vCPUs (AMD EPYC).", "rev-vdW-DF2 single point of the bulk crystal in our DFT code, with a search for lower electronic states (6 atoms): 4 s on 16 vCPUs (AMD EPYC).", "RPBE single point of the bulk crystal in our DFT code, with a search for lower electronic states (6 atoms): 3 s on 16 vCPUs (AMD EPYC).", "HSE06-D3(BJ) single point of the bulk crystal in our DFT code, with a search for lower electronic states (6 atoms): 53 s on 16 vCPUs (AMD EPYC).", "ωB97M-V single point of the bulk crystal in our DFT code, with a search for lower electronic states (6 atoms): 18 s on one H200."]}